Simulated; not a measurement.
{"formula": "Sr2Pt3InGa4", "space_group": "P-4m2", "property": "plasma frequency and Fermi velocity", "method": {"name": "r²SCAN", "program": "The DFT code and BoltzTraP2 26.3.1", "known_error": "In our tests on 28 metals, its plasma frequencies missed the measured ones by 13% in the median and were mostly too high, most of all in the magnets Fe and FeSn, at 1.7 and 2.6 times the measured."}, "notes": ["BoltzTraP2 interpolated the bands from 1632 irreducible k-points. The sums over the Fermi surface are at 300 K, without spin–orbit coupling. The plasma frequency is Drude's, unscreened. All electrons are taken to have one mean free path λ, which isn't calculated. Correlations that make electrons heavier are left out."], "values": {"plasma_frequency_eV": 4.82, "rms_fermi_velocity_1e5_m_per_s": 6.19, "resistivity_times_mean_free_path_1e-16_ohm_m2": 13.4, "lowest_plasma_frequency_eV": 2.9, "highest_plasma_frequency_eV": 5.54, "resistivity_times_mean_free_path_along_best_axis_1e-16_ohm_m2": 10.1, "resistivity_times_mean_free_path_along_worst_axis_1e-16_ohm_m2": 36.9}, "structure": {"cell": {"a": 4.363, "c": 10.834}, "sites": [["Sr", "2g", 0, 0.5, 0.2579], ["Pt", "1a", 0, 0, 0], ["Pt", "2g", 0, 0.5, 0.6221], ["In", "1b", 0.5, 0.5, 0], ["Ga", "1c", 0.5, 0.5, 0.5], ["Ga", "1d", 0, 0, 0.5], ["Ga", "2g", 0, 0.5, 0.8548]], "relaxed_in": "r²SCAN", "starting_structure": "a calculated one from the Alexandria database"}, "ground_state": {"method": "r²SCAN", "program": "dft", "energy_above_hull_meV_per_atom": 32, "magnetic_order": "none"}, "notes_on_the_results": {"notes": ["The plasma frequency is 5.54 eV in the ab plane and 2.90 along c, with a root mean square of 4.82. On their own k-mesh, these sums have 0.48 states per eV and atom at the Fermi level.", "The resistivity times λ is 10.1 × 10⁻¹⁶ Ω m² in the ab plane and 36.9 along c, with a harmonic mean of 13.4."]}, "run_times": {"this_property": ["r²SCAN single point with band energies (10 atoms, 256 k-points, bands at 50 k-points): 26 s on 4 vCPUs (AMD EPYC).", "r²SCAN single point with band energies, 9 runs (10 atoms, 256 k-points): from 18 s (bands at 105 k-points) to 36 s (bands at 816 k-points) on 16 vCPUs (AMD EPYC), summing to 4.5 min.", "BoltzTraP2, band interpolation and Boltzmann transport, 5 runs (10 atoms): from 5 s (7 bands, 50 irreducible k-points) to 27 s (8 bands, 1,632 irreducible k-points) on 4 vCPUs (AMD EPYC), summing to 54 s.", "Together these used 77 vCPU-minutes."]}}